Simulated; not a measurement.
{"formula": "FrLi3Po2", "space_group": "C2/m", "property": "orbital make-up of the electronic states", "method": {"name": "r²SCAN+rVV10, with Löwdin's projections of the states", "program": "our DFT code", "known_error": "In our tests on 61 crystals, our DFT code and VASP agreed within 0.05 eV on a centre and 1 point on a share nine times in ten, but another choice of orbitals often changes a share by 10 to 60% of itself, and typically moves a centre by 0.1 eV, or by 0.3 for an early metal's d and 0.7 for a metal's p."}, "notes": ["Our DFT code projects the states on free atoms' orbitals, made orthogonal by Löwdin's method, and our own script averages over energy, so counts and shares are approximate.", "A shell's centre is the mean energy of the middle 80% of its filled states, over all its element's atoms, and its marks are the means around their 10% and 90% points. Its count includes its share of the bonds, so a formally empty shell has one too.", "Energies are from the valence-band top, and states are counted down to −17 eV. A shell may have gaps between its marks, so its centre is a mean and needn't be a level. Weight in a distant band can pull a mark far out, and the centre too.", "The shares of the highest filled and the lowest empty state are means over any states that are degenerate with them. Those within 0.3 eV can differ, since a flatter band nearby can outweigh that state.", "These states are calculated without spin–orbit coupling, which would split Po 6p.", "The remaining notes are on the crystal's structure and ground state.", "Nearly all the compounds of Fr and Po from which the hull is built are copies of like elements' compounds, so a missing competing phase is likelier than usual.", "Without spin–orbit coupling, the gap in r²SCAN+rVV10 of a compound of Pb, Bi or Po can be far wider than the real one, as it is in PbTe and Bi₂Te₃.", "With spin–orbit coupling a gap in r²SCAN+rVV10 is usually too narrow, so it needn't be nearer the real one than the gap without."], "caution": "Some of these results are doubtful; see the notes after them.", "structure": {"cell": {"a": 18.557, "b": 4.822, "c": 9.436, "beta": 112.56}, "sites": [["Fr", "4i", 0.1327, 0, 0.042], ["Li", "4i", 0.0663, 0, 0.4015], ["Li", "4i", 0.309, 0, 0.5331], ["Li", "4i", 0.4084, 0, 0.38], ["Po", "4i", 0.1968, 0, 0.6716], ["Po", "4i", 0.4737, 0, 0.7379]], "relaxed_in": "r²SCAN+rVV10", "starting_structure": "a guess, made by putting other elements into another crystal's structure, with its cell estimated from like compounds, by learned potentials and a fit to DFT's volumes"}, "values": {"filled_shells": {"Po 6p": {"electrons_per_atom": 5.2, "centre_eV": -1.17, "lower_mark_eV": -2.2, "upper_mark_eV": -0.4}}, "shares_within_0.3_eV_of_the_valence_band_top_percent": {"Po 6p": 96, "the rest": 4}, "shares_within_0.3_eV_of_the_conduction_band_bottom_percent": {"Po 6p": 6, "the rest": 94}, "shares_of_the_highest_filled_state_percent": {"Po 6p": 97, "the rest": 3}, "shares_of_the_lowest_empty_state_percent": {"the rest": 100}}, "ground_state": {"method": "r²SCAN+rVV10", "program": "our DFT code", "energy_above_hull_meV_per_atom": 10, "magnetic_order": "none"}, "notes_on_the_results": {"notes": ["The rest of the states lies in shells that aren't named, such as most elements' outer s, or in no orbital, as between the atoms. At the conduction-band bottom it is so large that the named shells are a poor description. Most metals' empty p shells aren't projected on, so their neighbours' counts and shares take in part of that weight."]}, "run_times": {"this_property": ["Our DFT code, r²SCAN+rVV10 single point with density of states (12 atoms, 108 k-points, 1,008-point k-mesh for the density of states): 98 s on 16 vCPUs (Intel Xeon)."]}}